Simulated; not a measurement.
{"formula": "CaFeF5", "space_group": "P2_1/c", "property": "effective masses", "method": {"name": "r²SCAN+U without spin–orbit coupling or phonons, as the bare bands' conductivity masses, averaged over each edge's carriers at 300 K", "program": "The DFT code and BoltzTraP2 26.3.1"}, "notes": ["A carrier's mass is the harmonic mean over directions.", "The distance to the next band is the least at one k-point, among the states within 0.1 eV of the edge.", "The moments are held in their order, which a real crystal may have lost at 300 K. Another order, even of nearly the same energy, can halve or double a heavy mass.", "Values are capped at 50 mₑ. A heavier mass is only rough, and the interpolation's noise can make it far too light.", "These masses can depend strongly on the U, and with the same U two codes differed by a quarter in one of our tests. Real carriers in such a crystal may hop as small polarons, which are left out.", "Coordinates of k are in the reciprocal axes of the conventional cell.", "The remaining notes are on the crystal's structure and ground state.", "In our tests on five chlorides and bromides, the gap in r²SCAN with a U was up to 1.5 eV too narrow. We have tested no fluoride, whose gap may be several eV too narrow.", "r²SCAN+U can choose the wrong magnetic order, or give one to a crystal that really has none."], "caution": "Some of these results are doubtful; see the notes after them.", "structure": {"cell": {"a": 5.494, "b": 10.118, "c": 7.601, "beta": 109.8}, "sites": [["Ca", "4e", 0.0308, 0.02, 0.2549], ["Fe", "4e", 0.3934, 0.2457, 0.6], ["F", "4e", 0.104, 0.1196, 0.5551], ["F", "4e", 0.1434, 0.1117, 1.0036], ["F", "4e", 0.3254, 0.64, 0.3615], ["F", "4e", 0.3467, 0.2023, 0.3371], ["F", "4e", 0.3867, 0.6004, 0.8089]], "relaxed_in": "r²SCAN+U (U = 2.5 eV on Fe)", "starting_structure": "a calculated one from the Open Quantum Materials Database"}, "values": {"electron_mass_mₑ": "over 50", "electron_masses_by_direction_mₑ": {"along b": "over 50", "at 7° from [10−1]": "over 50", "at 12° from [101]": "over 50"}, "electron_density_of_states_mass_mₑ": 47, "effective_density_of_conduction_states_at_300_K_per_cm3": 8.1e+21, "conduction_bottom_at": "zone-boundary point k = (0.5, 0, −0.5)", "distance_to_the_next_conduction_band_of_its_spin_eV": 0.0, "hole_mass_mₑ": 10, "hole_masses_by_direction_mₑ": {"along b": 4.1, "at 2° from the normal to the bc plane": 23, "at 2° from c": "over 50"}, "hole_density_of_states_mass_mₑ": 11, "effective_density_of_valence_states_at_300_K_per_cm3": 9.6e+20, "valence_top_at": "Γ", "distance_to_the_next_valence_band_of_its_spin_eV": 0.0}, "ground_state": {"method": "r²SCAN+U", "program": "dft", "energy_above_hull_meV_per_atom": 15, "magnetic_order": "antiferromagnetic"}, "notes_on_the_results": {"notes": ["Electrons, whose edge lies at the zone-boundary point k = (0.5, 0, −0.5): 440 mₑ along b, 460 at 7° from [10−1] and 690 at 12° from [101], with a harmonic mean of 510. Their density-of-states mass, with all bands and valleys, is 46.9 mₑ. At the edge's own wavevector, the next band of its spin lies 0.01 eV higher. Among the states within 0.1 eV of the edge, that vertical distance falls to zero.", "Holes, whose edge lies at Γ: 4.08 mₑ along b, 22.8 at 2° from the normal to the bc plane and 150 at 2° from c, with a harmonic mean of 10.1. Their density-of-states mass, with all bands and valleys, is 11.3 mₑ. At the edge's own wavevector, the next band of its spin lies 0.20 eV lower. Among the states within 0.1 eV of the edge, that vertical distance falls to zero.", "The remaining notes are on the crystal's structure and ground state.", "The crystal's relaxation moved far from the starting structure."], "on_the_method": {"known_error": "We have no test on magnets or on bands as narrow as its electrons' and holes', whose masses depend strongly on the functional and the U, and whose real carriers often hop as small polarons."}}, "run_times": {"this_property": ["r²SCAN+U single point with band energies, 6 runs (28 atoms, 108 k-points, spin-polarised): from 42 s (bands at 1 k-point) to 4.5 min (bands at 320 k-points) on 16 vCPUs (AMD EPYC), summing to 16 min.", "BoltzTraP2, band interpolation and Boltzmann transport (28 atoms, 16 bands, 409 irreducible k-points): 7 s on 4 vCPUs (AMD EPYC).", "Together these used 4.3 vCPU-hours."]}}